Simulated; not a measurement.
{"formula": "YCu2Al", "space_group": "R-3m", "property": "relaxed structure and formation energy", "method": {"name": "r²SCAN", "program": "dft", "known_error": "On alloys and other crystals with few anions or none in our tests, it missed measured formation enthalpies by 0.05 eV per atom and volumes by 1.5% on average. Its competing phases and elements may have used any of our builds. Put on one zero, their energies agreed within 0.13 meV per atom in nine of ten, but about one magnetic run in fifty ended in another state."}, "notes": ["A learned potential took the relaxation's first steps, and DFT finished it. No distortion of lower symmetry was looked for, except any that an order of spins or orbitals brings, so the crystal may be unstable against one.", "The hull is built from a list of measured and predicted phases of these elements, in the same method. Most of those were relaxed by a learned potential and then loosely by DFT, which in a few left the potential's cell as it was.", "In our tests the cohesive energies of 22 transition metals missed by 0.4 eV per atom on average, and a compound carries its elements' errors in proportion.", "The states at the Fermi level are averaged over about 0.1 eV.", "The formation energy is relative to hcp Y (ferromagnetic in r²SCAN, unlike the real metal; the moments lower that metal by about 40 meV per Y atom), fcc Cu and fcc Al."], "structure": {"cell": {"a": 4.264, "c": 13.31}, "sites": [["Y", "3a", 0, 0, 0], ["Cu", "6c", 0, 0, 0.2081], ["Al", "3b", 0, 0, 0.5]], "relaxed_in": "r²SCAN", "before_relaxation": {"source": "a calculated one from the Alexandria database", "space_group": "R-3m", "cell": {"a": 4.322, "c": 13.088}, "sites": [["Y", "3a", 0, 0, 0], ["Cu", "6c", 0, 0, 0.2127], ["Al", "3b", 0, 0, 0.5]]}}, "values": {"formation_energy_eV_per_atom": -0.375, "energy_above_hull_meV_per_atom": 34, "cohesive_energy_eV_per_atom": 4.25, "band_gap_eV": 0.0, "states_at_fermi_level_per_eV_per_atom": 0.35, "unenhanced_sommerfeld_coefficient_mJ_per_K2_per_mol_of_atoms": 0.82, "density_g_per_cm3": 5.78, "volume_Å3_per_atom": 17.46, "magnetic_order": "none", "dimensions_of_bonding": 3, "is_polar": false, "nearest_neighbours_Å": {"Cu–Al": 2.52, "Y–Cu": 2.77}, "neighbours": {"Y": "8 Cu (2 at 2.77 and 6 at 2.97 Å) and 6 Al at 3.31 Å", "Cu": "3 Al at 2.52 Å, 3 Cu at 2.70 Å and 4 Y (1 at 2.77 and 3 at 2.97 Å)", "Al": "6 Cu at 2.52 Å and 6 Y at 3.31 Å [distorted icosahedron]"}, "lowest_mixture_of_other_formulas": [{"formula": "Y6Cu16Al7", "space_group": "Fm-3m", "share_of_atoms": 0.659, "formation_energy_eV_per_atom": -0.395, "structure_is_by_analogy": true}, {"formula": "YCuAl", "space_group": "P-62m", "share_of_atoms": 0.273, "formation_energy_eV_per_atom": -0.483, "structure_is_from": "the Materials Project"}, {"formula": "YCu2", "space_group": "Imma", "share_of_atoms": 0.068, "formation_energy_eV_per_atom": -0.244, "structure_is_from": "the Materials Project"}], "energy_above_that_mixture_meV_per_atom": 34}, "notes_on_the_results": {"notes": ["Another structure of this formula, one from Alexandria in space group P6_3/mmc, lies 17 meV per atom below the crystal. That structure has a formation energy of −0.392 eV per atom and 17.3 Å³ per atom, and is listed with 8 atoms in its primitive cell. On its own mesh of k-points, that structure's gap is zero in r²SCAN.", "No lower state came from starting with parallel or opposed spins."]}, "run_times": {"relaxation_and_ground_state": ["The learned potential PET-MAD, first guess at the structure, which DFT may not use (4 atoms): 11 s on 4 vCPUs (AMD EPYC).", "r²SCAN single point, 9 runs: from 7 s (4 atoms, 162 k-points, spin-polarised) to 30 s (8 atoms, 224 k-points, spin-polarised, light settings) on 4 vCPUs (Intel Xeon), summing to 2.0 min.", "r²SCAN relaxation (4 atoms, 675 k-points, 6 steps): 15 s on 4 vCPUs (Intel Xeon).", "r²SCAN relaxation (4 atoms, 3,125 k-points, 7 steps): 12 s on 16 vCPUs (Intel Xeon).", "r²SCAN single point with band energies (4 atoms, 675 k-points, bands at 317 k-points): 15 s on 4 vCPUs (Intel Xeon).", "Together these used 14 vCPU-minutes."]}}